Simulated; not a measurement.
{"formula": "GaSeBr", "space_group": "Pmn2_1", "property": "electric field gradients and quadrupole couplings", "method": {"name": "r²SCAN+rVV10", "program": "dft", "known_error": "In our tests on 74 crystals, 83 quadrupole couplings of various elements lay typically 10% from the measured ones, and within 25% four times in five, though small ones can be far off."}, "notes": ["The gradients are for atoms at rest. Vzz is the tensor's principal value of largest size. A coupling is the size of eQVzz/h, for the isotope's tabulated quadrupole moment Q (Stone, IAEA, INDC(NDS)-0833, 2021).", "The remaining notes are on the crystal's structure and ground state.", "The gap in r²SCAN+rVV10 is typically 20 to 30% too narrow, by our tests."], "structure": {"cell": {"a": 3.826, "b": 7.791, "c": 5.504}, "sites": [["Ga", "2a", 0, 0.1212, 0], ["Se", "2a", 0, 0.8537, 0.2255], ["Br", "2a", 0, 0.3641, 0.2357]], "relaxed_in": "r²SCAN+rVV10", "starting_structure": "a calculated one from the Alexandria database"}, "values": {"sites": {"Ga": {"Vzz_1e21_V_per_m2": -2.81, "asymmetry": 0.59, "isotope": "69Ga", "quadrupole_coupling_size_MHz": 11.6, "highest_NQR_line_MHz": 6.14}, "Se": {"Vzz_1e21_V_per_m2": -16.3, "asymmetry": 0.09}, "Br": {"Vzz_1e21_V_per_m2": 43.5, "asymmetry": 0.06, "Vzz_axis": "towards a neighbouring Ga", "isotope": "79Br", "quadrupole_coupling_size_MHz": 325, "highest_NQR_line_MHz": 162}}}, "ground_state": {"method": "r²SCAN+rVV10", "program": "dft", "energy_above_hull_meV_per_atom": 0, "magnetic_order": "none"}, "notes_on_the_results": {"notes": ["Among the atoms of Br, Vzz lies along 2 different directions.", "By Löwdin's projections, Br's p orbital along the axis of Vzz holds 1.52 electrons, and the two across it 1.90 each on average. These counts move charge from anions to cations, so they compare only between sites with like neighbours, and to about 0.03 electron. In our tests such counts followed large changes of a gradient, but not always those of about 10%."]}, "run_times": {"this_property": ["r²SCAN+rVV10 single point with electric field gradients (6 atoms, 240 k-points): 25 s on 4 vCPUs (Intel Xeon).", "r²SCAN+rVV10 single point (6 atoms, 240 k-points): 31 s on 4 vCPUs (Intel Xeon).", "Together these used 3.7 vCPU-minutes."]}}